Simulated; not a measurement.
{"formula": "C11H9FN2O3", "space_group": "P-1", "property": "Bader charges", "method": {"name": "r²SCAN+rVV10, with Bader's analysis of the density", "program": "our DFT code", "known_error": "In our tests on over 100 crystals, our DFT code's and VASP's mean charges of an element differed by 0.01 e in the median, and by about 0.3 e at most, in perchlorates, where our DFT code's match a calculation with all the electrons."}, "notes": ["Sites are numbered by element in the order of the structure's list, and are given only where an element's atoms differ by 0.05 e or more.", "A Bader charge is not an oxidation state: in a salt it's usually smaller, and in an alloy it also counts how the atoms share the space.", "Our own script averages the atoms' charges, and gives any maximum of the density on a bond between two like atoms of a non-metal or metalloid to those atoms.", "The remaining notes are on the crystal's structure and ground state.", "In a crystal of molecules, the gap in r²SCAN+rVV10 was typically 35 to 45% narrower than by G₀W₀ in our tests."], "structure": {"cell": {"a": 4.942, "b": 5.751, "c": 17.118, "alpha": 87.26, "beta": 91.31, "gamma": 82.72}, "sites": [["C", "2i", 0.0031, 0.1625, 0.1265], ["C", "2i", 0.0095, 0.3569, 0.6598], ["C", "2i", 0.037, 0.1894, 0.4086], ["C", "2i", 0.0969, 0.5766, 0.8809], ["C", "2i", 0.1667, 0.6415, 0.5677], ["C", "2i", 0.1836, 0.4179, 0.6028], ["C", "2i", 0.1943, 0.4703, 0.3172], ["C", "2i", 0.2166, 0.0942, 0.0686], ["C", "2i", 0.2167, 0.2428, 0.3512], ["C", "2i", 0.3071, 0.5066, 0.8237], ["C", "2i", 0.3877, 0.5292, 0.2587], ["H", "2i", 0.0337, 0.1808, 0.6865], ["H", "2i", 0.0553, 0.0131, 0.4351], ["H", "2i", 0.0712, 0.5278, 0.1259], ["H", "2i", 0.0988, 0.1119, 0.1843], ["H", "2i", 0.1631, 0.9436, 0.8796], ["H", "2i", 0.1848, 0.5263, 0.9395], ["H", "2i", 0.3101, 0.6801, 0.5234], ["H", "2i", 0.3737, 0.1103, 0.3324], ["H", "2i", 0.3987, 0.8356, 0.0161], ["O", "2i", 0.2391, 0.8724, 0.0517], ["O", "2i", 0.3619, 0.234, 0.0404], ["O", "2i", 0.3819, 0.2755, 0.8178], ["N", "2i", 0.4126, 0.7474, 0.2372], ["N", "2i", 0.44, 0.6355, 0.7779], ["F", "2i", 0.3804, 0.2513, 0.5801]], "relaxed_in": "r²SCAN+rVV10", "starting_structure": "a measured one from the Crystallography Open Database"}, "values": {"mean_charges_e": {"C": 0.4, "H": 0.15, "O": -1.09, "N": -0.91, "F": -0.7}, "charges_of_unlike_sites_e": {"C1": 0.01, "C2": 0.02, "C3": -0.01, "C4": 0.04, "C5": 0.0, "C6": 0.46, "C7": 0.01, "C8": 1.66, "C9": -0.02, "C10": 1.21, "C11": 1.03, "H1": 0.11, "H2": 0.06, "H3": 0.09, "H4": 0.1, "H5": 0.08, "H6": 0.09, "H7": 0.1, "H8": 0.11, "H9": 0.65, "O1": -1.23, "O2": -1.26, "O3": -0.79, "N1": -0.58, "N2": -1.24}, "mean_basin_volumes_Å3": {"C": 8.8, "H": 5.6, "O": 15.3, "N": 15.6, "F": 16.1}}, "ground_state": {"method": "r²SCAN+rVV10", "program": "our DFT code", "energy_above_hull_meV_per_atom": 295, "magnetic_order": "none"}, "notes_on_the_results": {"notes": ["The remaining notes are on the crystal's structure and ground state.", "Its volume ends 9% smaller than in the measured structure from which it began. The calculation leaves out thermal and zero-point expansion."]}, "run_times": {"this_property": ["Our DFT code, r²SCAN+rVV10 single point with Bader charges (52 atoms, 98 k-points): 37 s on 16 vCPUs (AMD EPYC)."]}}